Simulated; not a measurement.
{"material": "amorphous C₆₃H₁₈Si₁₃N₆ at 2.643 g/cm³", "nominal_atomic_percent": {"C": 63.0, "H": 18.0, "N": 6.0, "Si": 13.0}, "how_its_cells_were_made": "Learned potentials (NEPs) cooled 6 melts of about 115 atoms (starting temperature 4000 K) at 8.8 to 35 K/ps, at the stated density. Of several coolings of each, the amorphous one of lowest energy was annealed by the learned potential PET-MAD. The amorphous ones were 6 from NEP89. VASP, in r²SCAN+rVV10 without spin, then relaxed each glass's atoms at 0 K. Springs hindered gas molecules from forming while it was hot. The density is an input. So fast a quench leaves far more dangling bonds than a real film has, and the composition may really crystallise or unmix.", "cell": "Number 6 of 6. One cell's values scatter about the glass's.", "atoms_in_the_cell": {"C": 71, "H": 20, "N": 6, "Si": 15}, "structure": {"method": "A learned potential's quench, last relaxed in r²SCAN+rVV10 by our DFT code.", "cubic_cell_side_angstrom": 9.531, "positions_angstrom": {"C": [[1.19, 3.36, 1.81], [5.51, 8.1, 5.21], [2.84, 3.22, 9.1], [6.24, 3.8, 8.32], [8.21, 6.13, 2.24], [9.17, 1.35, 5.87], [3.94, 2.93, 8.22], [2.25, 1.6, 7.04], [5.88, 8.43, 6.61], [8.73, 3.6, 6.73], [7.13, 5.51, 5.82], [3.29, 3.51, 0.78], [1.2, 2.4, 7.47], [7.08, 1.98, 4.52], [4.3, 7.05, 2.29], [7.85, 2.55, 0.11], [3.56, 1.71, 7.48], [1.74, 8.65, 8.58], [6.46, 0.19, 2.78], [4.33, 0.53, 7.25], [2.96, 5.15, 2.39], [4.87, 5.18, 0.84], [5.62, 1.73, 0.28], [0.42, 0.11, 6.16], [7.35, 0.99, 1.89], [5.63, 7.34, 0.28], [7.13, 6.18, 4.6], [1.95, 8.69, 0.46], [4.12, 0.87, 2.35], [2.46, 4.05, 1.76], [0.63, 3.04, 0.41], [8.75, 4.24, 8.08], [2.64, 0.39, 4.94], [5.19, 2.97, 9.09], [4.17, 5.74, 1.89], [1.04, 6.45, 3.08], [0.19, 4.16, 2.55], [6.41, 7.57, 7.48], [2.6, 0.62, 2.34], [4.79, 1.74, 3.36], [4.72, 3.73, 0.8], [5.75, 5.27, 8.09], [0.16, 5.63, 2.19], [3.33, 7.28, 3.42], [5.09, 7.88, 1.51], [6.78, 1.23, 6.87], [2.1, 0.37, 1.01], [6.05, 1.33, 3.68], [7.59, 3.6, 8.82], [4.74, 0.79, 0.93], [7.25, 8.56, 3.41], [0.42, 4.18, 9.0], [5.46, 5.98, 9.42], [7.71, 4.08, 5.79], [1.47, 3.18, 8.67], [7.38, 3.37, 4.5], [6.72, 7.61, 4.48], [7.49, 5.51, 3.39], [2.35, 6.15, 3.18], [7.2, 4.17, 3.36], [7.7, 1.29, 5.62], [5.23, 9.32, 1.93], [7.83, 8.51, 4.82], [9.16, 2.01, 0.39], [6.88, 1.72, 0.76], [0.61, 7.79, 3.5], [5.63, 0.29, 6.96], [6.51, 8.11, 8.91], [6.73, 6.12, 7.19], [1.91, 0.42, 6.22], [0.05, 2.48, 6.62]], "H": [[2.06, 1.2, 0.32], [5.22, 9.03, 4.72], [0.32, 4.08, 3.64], [3.71, 0.34, 5.11], [4.57, 5.63, 5.22], [2.13, 7.8, 1.08], [2.54, 1.41, 4.54], [7.51, 9.36, 5.46], [9.41, 1.3, 9.08], [5.19, 3.35, 1.7], [2.92, 6.73, 9.13], [6.2, 9.15, 8.88], [2.77, 3.32, 4.29], [7.03, 3.66, 2.42], [7.72, 5.82, 1.32], [2.23, 4.47, 5.57], [4.02, 0.33, 0.26], [8.77, 3.71, 2.34], [7.41, 1.11, 7.76], [4.82, 4.44, 3.51]], "N": [[4.87, 3.44, 5.82], [3.02, 7.35, 6.41], [0.23, 6.65, 6.48], [2.48, 4.78, 6.51], [8.97, 6.65, 9.15], [2.19, 6.1, 8.82]], "Si": [[2.93, 8.83, 7.26], [1.88, 6.27, 7.09], [4.08, 4.39, 7.04], [4.06, 7.0, 5.1], [2.24, 8.79, 3.53], [6.3, 3.0, 6.6], [0.2, 9.24, 8.04], [0.77, 5.78, 0.26], [8.31, 8.17, 0.0], [9.51, 7.99, 5.29], [8.56, 6.03, 7.63], [8.59, 7.97, 2.33], [4.27, 3.29, 4.22], [1.33, 1.87, 3.04], [9.1, 0.96, 1.94]]}}, "density": {"method": "It's an input.", "g_per_cm3": 2.64}, "pressure": {"method": "The static pressure at that density, in r²SCAN+rVV10 by our DFT code.", "known_error": "It was within 1.5 GPa of VASP's in 19 films. It depends on the quench, and isn't a prediction of a deposited film's stress.", "caution": "Some of these results are doubtful; see the notes after them.", "gpa": 12.1, "notes_on_the_results": {"caution": ["At this density the quenched network is strongly compressed, so the values below aren't those of a film that is free of stress."]}}, "thermal_conductivity": {"method": "Calculated by the harmonic theory of Allen and Feldman, in r²SCAN+rVV10 without spin, by our plane-wave PAW DFT code. That relaxed the cell's atoms again at its volume, to 0.003 eV/Å, and found its force constants by perturbation theory, at 500 eV and the k-point (¼, ¼, ¼). They were interpolated to 4×4×4 wavevectors. The long-ranged forces of the Born charges are left out in this cell, where the filled and empty levels at that k-point, which may be a defect's, lie within 0.5 eV, and the levels there are smeared by 0.05 eV. A mode's diffusivity sums its couplings to the others by the heat flux, and we gave that sum's delta function a Gaussian's standard deviation of 2.4 meV, which is four spacings of the lower half of the modes. The modes have Bose–Einstein statistics, and the structure is frozen at every temperature. Anharmonicity, the long free paths of sound waves, any electrons' heat and a film's interfaces are left out.", "known_error": "It failed its check, and can read far too low. For 17 films of silicon nitride, silicon and carbon at room temperature, it gave a median 0.7 of the measured value, and 0.4 to 1.0 for eight in ten. It told them apart no better than one constant does. Hydrogenated silicon came out at a third of the measured value, and a bulk diamond-like carbon at under a tenth. Three carbon films read 0.8 to 1.5 at room temperature, and 0.4 to 0.9 at 100 K.", "cautions": ["Some of these results are doubtful; see the notes after them."], "at_300_k_w_per_m_k": 1.3, "along_x_y_and_z_at_300_k_w_per_m_k": [1.31, 1.41, 1.18], "by_temperature_w_per_m_k": {"100 K": 0.399, "150 K": 0.68, "200 K": 0.928, "250 K": 1.13, "300 K": 1.3, "400 K": 1.54, "500 K": 1.69, "600 K": 1.79}, "notes_on_the_results": {"cautions": ["In this cell, halving or doubling the Gaussian changes the value at 100 K by 17%."]}}, "run_times": ["r²SCAN+rVV10 relaxation, perturbation theory and Allen–Feldman sums in our DFT code (112 atoms): 378 s on 16 vCPUs (AMD EPYC)."]}